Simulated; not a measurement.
{"formula": "MoP", "space_group": "P-6m2", "property": "dilute substitutional solute", "of": {"solute": "Sb"}, "method": {"name": "r²SCAN supercell, relaxed in a fixed cell and corrected for its strain", "program": "dft", "known_error": "In pure non-magnetic metals, plain r²SCAN missed 22 measured heats of solution by 0.13 eV on average and up to 0.5, 32 changes of volume by 0.6 Å³ and up to 3.8, with transition metals' the worst, and 18 bindings with a vacancy by 0.07 eV and up to 0.2, and all three heats at saturation were 0.3 to 0.7 eV too high; no compound was checked."}, "notes": ["One atom of Sb took the place of one of P or Mo in a supercell of 54 atoms that repeats every 9.5 Å, and the atoms were relaxed in the fixed cell. Each of two unlike sites was calculated."], "caution": "Some of these results are doubtful; see the notes after them.", "structure": {"cell": {"a": 3.235, "c": 3.182}, "sites": [["Mo", "1a", 0, 0, 0], ["P", "1d", "1/3", "2/3", 0.5]], "relaxed_in": "r²SCAN", "starting_structure": "a measured one from the Crystallography Open Database"}, "values": {"replaces": "P", "heat_of_solution_from_its_element_eV": 1.58, "chemical_potential_of_the_replaced_atom_for_that_heat_from_its_element_eV": -1.42, "heat_of_solution_at_saturation_eV": 1.58, "change_of_volume_Å3_per_solute_atom": 10.7, "strongest_binding_with_a_neighbouring_vacancy_eV": 1.07, "that_vacancy_is_of": "Mo"}, "ground_state": {"method": "r²SCAN", "program": "dft", "energy_above_hull_meV_per_atom": 0, "magnetic_order": "none"}, "notes_on_the_results": {"notes": ["Its heat of solution on P is 1.58 eV, counted from rhombohedral Sb (space group R-3m). That is for the growth of the host that favours the solute most, with a chemical potential, counted from the element at 0 K, of −1.42 eV for P, in equilibrium with elemental Mo. The heat would be 4.47 eV on Mo, in the growth that favours each. So those differences needn't be site preferences. The Sb prefers the site of P to that of Mo by 4.06 eV where the host is grown poorest in P, and the site of P to that of Mo by 1.73 eV where it is poorest in Mo. None of the compounds of Sb that were calculated would form first in that growth, so the heat at saturation is the same. The higher the heat at saturation, the less dissolves.", "With the Sb on P, relaxing moves the nearest atoms: 6 Mo by 0.14 Å outwards. The Sb stays on the site, and as nearest neighbours has 6 Mo at 2.59 Å. By the cell's stress and the host's bulk modulus, each atom of Sb would swell the crystal by 10.7 Å³, or 74% of a mean atom's volume. For the fixed cell's strain, 0.07 eV has been taken off its energy there. For a large misfit, larger cells changed the heats by up to 0.2 eV in our three tests, and may change them by more. This state has no moments, and no run started with one on the solute.", "On Mo the Sb would change the volume by +13.4 Å³, and has 6 P at 2.61 Å.", "Its binding energy with a vacancy of Mo at 2.45 Å is 1.07 eV, so they attract. There the Sb, which is on P, moves 0.36 Å towards the empty site. With other neighbours it is 0.03 eV for P at 3.23 Å and −0.25 eV for P at 3.18 Å. Each is counted from the solute and the vacancy in cells of their own, with every cell corrected for its strain. A lone vacancy takes 1.75 eV on P and 2.44 eV on Mo, in the growth for which the heat of solution is given. The vacancies' order may differ at other chemical potentials. No other form of a vacancy was sought, such as one in which another element's atom has moved in or two neighbours have bonded, and that can be much cheaper. A vacancy of Mo is rare on its own, as it takes over 0.3 eV more than the cheapest. But at its best place beside the Sb it's cheaper than any lone vacancy, and no other there is over 0.3 eV cheaper still, so its binding counts.", "No site between the atoms was calculated. Each cell without a vacancy was relaxed again after the Sb had been pushed 0.3 Å off its place, so that no symmetry could hold it. That gained no more than 0.02 eV. The cells with a vacancy kept their starting symmetry. A lower form may still have been missed. Zero-point motion and the entropy of vibrations are left out."]}, "run_times": {"this_property": ["Choice of a supercell: 3 s on 16 vCPUs (AMD EPYC).", "r²SCAN single point, 3 runs (2 atoms, 18×18×18 k-mesh): 6 to 9 s each on 4 vCPUs (AMD EPYC), summing to 21 s.", "r²SCAN single point, 14 runs: from 37 s (54 atoms, 3×3×3 k-mesh, spin-polarised) to 3.1 min (53 atoms, 6×6×6 k-mesh) on 16 vCPUs (AMD EPYC), summing to 17 min.", "r²SCAN relaxation in a fixed cell, 16 runs (3×3×3 k-mesh): from 23 s (54 atoms, 4 steps) to 3.7 min (54 atoms, 8 steps) on 16 vCPUs, summing to 15 min.", "Together these used 8.7 vCPU-hours.", "Its runs, timed or not, include those on the perfect crystal, but not any shared ones behind its elements' energies and its competing phases."]}}